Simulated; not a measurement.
{"formula": "Y7ScO12", "space_group": "C2/c", "property": "Seebeck coefficient against doping and temperature", "of": {"carriers": "electrons"}, "method": {"name": "Boltzmann equation at a constant relaxation time, on r²SCAN's bands with spin–orbit coupling", "program": "The DFT code and BoltzTraP2 26.3.1"}, "notes": ["BoltzTraP2 interpolated the bands from 178 k-points that symmetry leaves distinct, and misses further points near the edges by about 2 meV.", "Each mass is that of one parabolic band with as many electrons and the same conductivity or Seebeck coefficient.", "The values without an axis are for grains of all orientations side by side. In so low a symmetry the axes are the conductivity's principal ones, which are found anew at each doping and temperature.", "While one sign of carrier conducts, the coefficient depends on how the relaxation time changes with energy, and not on its length. The second set of values has scattering in proportion to the density of states, which in doped crystals missed measurements by more, nearly always falling short, and sometimes had the wrong sign.", "The highest power factor is sought among the dopings of 10¹⁷ to 10²¹ per cm³ that give the coefficient the carriers' own sign, and leave the Fermi level within 0.5 eV of the gap.", "Doping only moves the Fermi level in the static crystal's bands, which is crude at 10²¹ per cm³. Phonon drag and polarons are left out, and whether the crystal can be so doped or so heated isn't calculated.", "The remaining notes are on the crystal's structure and ground state.", "The gap in r²SCAN is typically 20 to 30% too narrow, by our tests."], "caution": "Some of these results are doubtful; see the notes after them.", "values": {"net_doping_per_cm3": [1e+18, 1e+19, 1e+20, 1e+21], "seebeck_coefficient_microvolt_per_K": {"300 K": [-435, -242, -86, -20], "600 K": [-527, -331, -151, -34], "900 K": [-584, -386, -198, -54]}, "seebeck_coefficient_with_scattering_by_density_of_states_microvolt_per_K": {"300 K": [-381, -193, -51, 30], "600 K": [-470, -275, -100, 28], "900 K": [-523, -326, -139, 12]}, "seebeck_coefficient_by_axis_microvolt_per_K": {"best conducting": {"300 K": [-435, -242, -86, -20], "600 K": [-527, -330, -150, -34], "900 K": [-582, -385, -196, -53]}, "second": {"300 K": [-435, -242, -86, -17], "600 K": [-528, -331, -152, -30], "900 K": [-584, -387, -199, -51]}, "third": {"300 K": [-435, -242, -86, -22], "600 K": [-527, -331, -151, -38], "900 K": [-585, -387, -200, -59]}}, "conductivity_over_relaxation_time_1e18_per_ohm_m_s": {"300 K": [0.042, 0.42, 3.8, 24], "600 K": [0.039, 0.38, 3.6, 21], "900 K": [0.033, 0.33, 3.1, 17]}, "conductivity_over_relaxation_time_by_axis_1e18_per_ohm_m_s": {"best conducting": {"300 K": [0.044, 0.43, 4.0, 24], "600 K": [0.04, 0.4, 3.7, 21], "900 K": [0.034, 0.34, 3.2, 17]}, "second": {"300 K": [0.042, 0.42, 3.9, 23], "600 K": [0.039, 0.39, 3.6, 20], "900 K": [0.034, 0.34, 3.1, 17]}, "third": {"300 K": [0.04, 0.4, 3.7, 23], "600 K": [0.037, 0.37, 3.4, 20], "900 K": [0.032, 0.32, 3.0, 17]}}, "fermi_level_above_the_conduction_band_bottom_eV": {"300 K": [-0.06, 0.0, 0.11, 0.42], "600 K": [-0.19, -0.07, 0.09, 0.39], "900 K": [-0.34, -0.16, 0.04, 0.34]}, "conductivity_mass_in_electron_masses": {"300 K": [0.67, 0.67, 0.73, 1.2], "600 K": [0.73, 0.74, 0.79, 1.4], "900 K": [0.84, 0.85, 0.91, 1.7]}, "seebeck_mass_in_electron_masses": {"300 K": [0.63, 0.64, 0.65, 0.65], "600 K": [0.65, 0.65, 0.66, 0.57], "900 K": [0.67, 0.67, 0.68, 0.61]}, "highest_power_factor_over_relaxation_time_1e10_W_per_m_K2_s": {"300 K": 3.1, "600 K": 8.2, "900 K": 13}, "doping_at_that_power_factor_per_cm3": {"300 K": 4e+19, "600 K": 1e+20, "900 K": 2e+20}, "seebeck_coefficient_at_that_power_factor_microvolt_per_K": {"300 K": -137, "600 K": -143, "900 K": -159}, "gap_of_these_bands_eV": 4.53}, "structure": {"cell": {"a": 14.833, "b": 10.518, "c": 10.51, "beta": 134.84}, "sites": [["Y", "4a", 0, 0, 0], ["Y", "4e", 0, 0.2203, 0.25], ["Y", "4e", 0, 0.7117, 0.25], ["Y", "8f", 0.216, 0.2514, 0.7176], ["Y", "8f", 0.2461, 0.4981, 0.5302], ["Sc", "4b", 0, 0.5, 0], ["O", "8f", 0.0903, 0.3738, 0.4571], ["O", "8f", 0.1003, 0.1314, 0.7436], ["O", "8f", 0.1262, 0.364, 0.0338], ["O", "8f", 0.1314, 0.1403, 0.2296], ["O", "8f", 0.1356, 0.41, 0.7628], ["O", "8f", 0.1408, 0.1008, 0.5104]], "relaxed_in": "r²SCAN", "starting_structure": "an ordered model of a disordered alloy, made by putting other elements into a structure from the Materials Project or the Crystallography Open Database and relaxing it with the learned potential PET-OMat"}, "ground_state": {"method": "r²SCAN", "program": "dft", "energy_above_hull_meV_per_atom": 14, "magnetic_order": "none"}, "notes_on_the_results": {"notes": ["The bands have a gap of 4.53 eV, against a gap of 4.53 eV without spin–orbit coupling.", "Within 0.3 eV of their bottom, the conduction bands have minima at Γ (one valley)."], "on_the_method": {"known_error": "In our only tests with gaps over 1 eV in r²SCAN, on three oxides and TiCoSb, whose gaps reach 2.2 eV, it fell short of all 14 measured coefficients, typically by a third."}}, "run_times": {"this_property": ["r²SCAN+SOC single point with band energies, 4 runs (40 atoms, 24 k-points): from 46 s (bands at 24 k-points) to 2.0 min (bands at 69 k-points) on 16 vCPUs (AMD EPYC), summing to 5.7 min.", "BoltzTraP2, band interpolation and Boltzmann transport (40 atoms, 41 bands, 178 irreducible k-points): 6 s on 4 vCPUs (AMD EPYC).", "BoltzTraP2, band interpolation and search for valleys (40 atoms, 41 bands, 178 irreducible k-points): 3 s on 4 vCPUs (AMD EPYC).", "Together these used 92 vCPU-minutes."]}}